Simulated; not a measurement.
{"formula": "LaFe4As12", "space_group": "Im-3", "property": "a calculation that gave no result", "of": {"calculation": "magnetocrystalline anisotropy", "settings": {"functional": "r2SCAN", "self-consistent": false}}, "method": {"name": "magnetocrystalline anisotropy, for the crystal as relaxed in r²SCAN", "program": "dft"}, "caution": "The crystal's structure or ground state is in some doubt; see the notes after the results.", "structure": {"cell": {"a": 8.307}, "sites": [["La", "2a", 0, 0, 0], ["Fe", "8c", 0.25, 0.25, 0.25], ["As", "24g", 0, 0.1554, 0.3444]], "relaxed_in": "r²SCAN", "starting_structure": "a calculated one from the Materials Project"}, "ground_state": {"method": "r²SCAN", "program": "dft", "energy_above_hull_meV_per_atom": 0, "magnetic_order": "ferromagnetic"}, "notes_on_the_results": {"notes": ["No orbital moments are given, since the spins' response to spin–orbit coupling comes out unstable. By its cubic symmetry the crystal has no anisotropy of second order. An unstable response may be the method's fault, or the calculated collinear order may be no minimum.", "The remaining notes are on the crystal's structure and ground state.", "DFT often gives a metal weak moments that the real one lacks, so this one's may not be real.", "The ground state's Fermi level lies about 0.6 eV below a gap of about 0.5 eV, with 1 hole between them for every 17 atoms."]}, "run_times": {"this_calculation": ["r²SCAN single point with force-theorem magnetic anisotropy, stopped by an error, 3 runs (17 atoms, 6×6×6 k-mesh, spin-polarised): 44 s to 1.7 min each on 16 vCPUs (AMD EPYC), summing to 3.3 min."]}}